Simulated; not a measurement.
{"property": "segregation of a dopant, solute or vacancy to a planar fault", "host": "Os", "host_structure": "hcp", "fault": "I2 stacking fault on (0 0 0 1)", "guest": "Cr on a site of Os", "series": ["Guests on sites of Os at the I2 stacking fault on (0 0 0 1) in hcp Os"], "definition": "A segregation energy is that of the cell with the guest at a site, less that with it at the reference, 11.9 Å from the fault's middle. A negative one means that the fault binds the guest.", "method": "r²SCAN, with plane waves and PAW, in a fixed periodic cell of 144 sites, in which the faults lie 26 Å apart and the guest 9.5 Å from its images. The learned potential PET-MAD, which knows no charge, relaxed 15 starts, with the guest or its neighbours pushed off each site. r²SCAN relaxed every atom, from each ideal site, keeping each start's symmetry. The plane waves faded out smoothly about a cutoff of 540 eV, with Gaussian smearing of 0.2 eV, and energies are taken to zero width. It was relaxed on 4×4×1 k-points, and its energy is on 7×7×2. The DFT code's search for lower electronic states ran on each final structure, on the coarser mesh, and included magnetic ones. PBEsol and RPBE repeated the main sites as single points on r²SCAN's structures, at 390 and 390 eV. The structures were scaled by 0.997 for PBEsol and 1.010 for RPBE, which brings the pure host to that functional's own volume. There is no spin–orbit coupling, and no vibration or temperature. Neighbours are listed out to 3.26 Å, or to 1.22 times the nearest one's distance if that is more.", "known_errors": "No segregation energy has been checked directly. The changes that they imply in an intrinsic fault's energy missed their check against four measured alloys of Cu and Ag, with 5 to 10% of solute: all fell, as measured, but the median error was 75% (8 mJ/m²), and the three of Cu fell too far. Wider or longer cells, or denser k-meshes, moved the energies of ten substitutional solutes in nonmagnetic elemental metals by 0.005 eV (5%) on average, and at most by 0.02. Larger cells weren't tried in compounds. A search with three times the starts and no symmetry changed one of 13 cases drawn at random, none of them an interstitial, by over 0.01 eV. That was Ni in TiN, by 0.06, which can leave its site in several directions. A metal's expansion is an estimate, corrected by the finer mesh's stress and a guessed stiffness, and can differ by 0.05 Å from its relaxed structure's.", "doubts": ["Some of these results are doubtful; see the notes after them."], "segregation_energy_on_the_site_nearest_the_fault's_middle_eV": {"r2SCAN": -0.105, "PBEsol": 0.153, "RPBE": 0.085}, "agreement": "The methods disagree on the sign. They span 0.258, or 226% of their mean size.", "sites": [{"height_ang": -1.13, "segregation_energy_eV": {"r2SCAN": -0.105, "PBEsol": 0.153, "RPBE": 0.085}, "r2SCAN": {"without_the_guest": {"stacking": "cubic", "neighbours_ang": "3 Os at 2.678, 6 Os at 2.738, 3 Os at 2.753", "bader_charge_e": -0.02}, "neighbours_ang": "1 Os at 2.674, 2 Os at 2.680, 4 Os at 2.745, 5 Os at 2.751", "move_off_the_site_ang": 0.02, "bader_charge_e": 0.97, "moment_muB": 2.13, "segregation_on_the_coarser_mesh_eV": -0.104}}, {"height_ang": -3.29, "segregation_energy_eV": {"r2SCAN": -0.009, "PBEsol": -0.002, "RPBE": -0.005}, "r2SCAN": {"without_the_guest": {"stacking": "hexagonal", "neighbours_ang": "3 Os at 2.661, 3 Os at 2.678, 6 Os at 2.738", "bader_charge_e": 0.02}, "neighbours_ang": "3 Os at 2.648, 1 Os at 2.657, 2 Os at 2.663, 6 Os at 2.724", "move_off_the_site_ang": 0.0, "bader_charge_e": 0.96, "moment_muB": 1.36, "segregation_on_the_coarser_mesh_eV": -0.016}}, {"height_ang": -5.43, "segregation_energy_eV": {"r2SCAN": -0.008}, "r2SCAN": {"without_the_guest": {"stacking": "hexagonal", "neighbours_ang": "3 Os at 2.661, 3 Os at 2.684, 6 Os at 2.738", "bader_charge_e": 0.0}, "neighbours_ang": "3 Os at 2.630, 3 Os at 2.675, 6 Os at 2.724", "move_off_the_site_ang": 0.01, "bader_charge_e": 0.95, "moment_muB": 1.12, "segregation_on_the_coarser_mesh_eV": -0.016}}, {"height_ang": -9.76, "segregation_energy_eV": {"r2SCAN": 0.002}, "r2SCAN": {"without_the_guest": {"stacking": "hexagonal", "neighbours_ang": "6 Os at 2.675, 6 Os at 2.738", "bader_charge_e": 0.0}, "neighbours_ang": "6 Os at 2.659, 6 Os at 2.725", "move_off_the_site_ang": 0.0, "bader_charge_e": 0.95, "moment_muB": 1.35, "segregation_on_the_coarser_mesh_eV": 0.004}}, {"height_ang": -11.91, "role": "the reference", "stands_at_eV": 0.0, "r2SCAN": {"without_the_guest": {"stacking": "hexagonal", "neighbours_ang": "3 Os at 2.673, 3 Os at 2.678, 6 Os at 2.738", "bader_charge_e": 0.0}, "neighbours_ang": "3 Os at 2.652, 3 Os at 2.664, 6 Os at 2.725", "move_off_the_site_ang": 0.0, "bader_charge_e": 0.95, "moment_muB": 1.27}}], "change_in_the_fault's_energy_for_each_percent_of_those_sites_mJ_per_m2": {"about": "It's an estimate for dilute guests spread at random, with no segregation. One part sums the energies on the 6 atomic planes of Os nearest the fault, and is uncertain by about 0.7, from the reference alone. The other is from the fault's own stress, as each per cent changes the lattice by −0.042%, taken as alike along all axes.", "r2SCAN": -8.3, "its_parts": {"from_the_sites": -6.1, "from_the_lattice": -2.2}}, "relaxation_volume_at_the_reference_from_the_cell's_pressure_r2SCAN_ang3": -1.8, "clean_fault_r2SCAN": {"energy_mJ_per_m2": 810, "expansion_along_the_normal_ang": 0.08, "volume_for_each_site_ang3": 14.06}, "perfect_crystal_r2SCAN": {"space_group": "P6_3/mmc (194)", "unstrained_cell_to_which_the_indices_refer": {"a_ang": 2.738, "b_ang": 2.738, "c_ang": 4.318, "alpha": 90.0, "beta": 90.0, "gamma": 120.0}, "bulk_modulus_at_fixed_shape_and_sites_GPa": 427}, "structures_r2SCAN": {"about": "The atoms are those nearest the guest, in Å from it, with z along the fault's normal.", "cell_ang": [[8.214, -4.743, 0.0], [0.0, 9.485, 0.0], [-1.369, -0.79, 25.987]], "at_a_height_of_-1.13_ang": ["Cr 0.000 0.000 0.000", "Os -1.353 -0.781 -2.170", "Os 0.007 1.576 -2.168", "Os 1.368 -0.782 -2.168", "Os 0.011 -1.587 2.238", "Os -1.369 0.803 2.238", "Os -1.379 -2.375 -0.013", "Os -2.747 -0.007 -0.013", "Os 1.386 -2.375 -0.012", "Os -1.364 2.388 -0.012", "Os 1.388 0.801 2.236", "Os 1.369 2.386 -0.012", "Os 2.751 -0.008 -0.012", "Os 0.007 -3.148 -2.166", "Os -2.722 1.580 -2.166", "Os 2.738 1.581 -2.167", "Os -2.716 -1.568 2.232", "Os 2.736 -1.569 2.230", "Os 0.009 3.154 2.230", "Os 0.007 0.004 -4.309", "Os -1.362 -0.786 4.399", "Os 0.005 1.582 4.398", "Os 1.373 -0.786 4.398", "Os -1.362 3.957 -2.177", "Os 2.746 -3.158 -2.177", "Os 4.116 -0.786 -2.178", "Os 1.377 3.957 -2.178", "Os -1.348 -3.939 2.241", "Os -4.085 0.802 2.241", "Os -4.099 -2.366 -0.015"], "at_the_reference": ["Cr 0.000 0.000 0.000", "Os 0.000 -1.568 2.140", "Os -1.358 0.784 2.140", "Os 1.358 0.784 2.140", "Os 0.002 -1.566 -2.154", "Os -1.356 0.784 -2.154", "Os 1.358 0.784 -2.155", "Os -1.365 -2.357 -0.004", "Os -2.724 -0.003 -0.004", "Os 1.360 2.362 -0.004", "Os 2.726 -0.004 -0.004", "Os 1.367 -2.358 -0.004", "Os -1.358 2.363 -0.004", "Os -2.734 -1.579 2.146", "Os 2.735 -1.579 2.146", "Os 0.000 3.158 2.146", "Os -2.733 -1.578 -2.160", "Os 2.735 -1.578 -2.160", "Os 0.001 3.158 -2.160", "Os 0.000 0.000 4.299", "Os 0.002 0.001 -4.310", "Os -1.368 -3.951 2.149", "Os 1.368 -3.951 2.149", "Os -4.106 0.791 2.149", "Os -2.738 3.161 2.149", "Os 1.369 -3.951 -2.162", "Os -2.737 3.161 -2.162", "Os 2.739 3.161 -2.162", "Os 4.107 0.792 -2.162", "Os -4.106 -2.371 -0.005"]}, "notes_on_the_results": {"doubts": ["The guest's moment differs by over 1 μB between sites, so their energies are of unlike magnetic states.", "In PBEsol the largest moments at the main sites are 0, 0.16 and 0 μB, unlike r²SCAN's, so its energies are of another magnetic state.", "In RPBE the largest moments at the main sites are 0, 1.32 and 0 μB, unlike r²SCAN's, so its energies are of another magnetic state."]}, "run_times": ["r²SCAN relaxation of the perfect crystal, in the DFT code (2 atoms): 24 s on 8 vCPUs (AMD EPYC).", "r²SCAN relaxation of a fault, with single points of it and of the perfect crystal, in the DFT code (12 atoms): 602 s on 16 vCPUs (AMD EPYC 9755).", "a search of a guest's sites and forms on the learned potential PET-MAD (144 atoms): 64 s on 16 vCPUs (AMD EPYC).", "r²SCAN runs of the wide cell without a guest, in the DFT code, 2 runs (144 atoms): 217 to 1,464 s each on 16 vCPUs (AMD EPYC 9755).", "r²SCAN relaxation and single point of a guest at one site, in the DFT code, 5 runs (144 atoms): 84 to 115 s each on one H100.", "PBEsol search for the perfect crystal's volume, in the DFT code (2 atoms): 12 s on 8 vCPUs (AMD EPYC).", "PBEsol single points on r²SCAN's structures, in the DFT code, 3 runs (144 atoms): 40 to 45 s each on one H100.", "RPBE search for the perfect crystal's volume, in the DFT code (2 atoms): 15 s on 8 vCPUs (AMD EPYC).", "RPBE single points on r²SCAN's structures, in the DFT code, 3 runs (144 atoms): 40 to 42 s each on one H100."]}